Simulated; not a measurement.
{"formula": "PdC4N2H6Br2", "space_group": "P2_1/c", "property": "refractive index and optical absorption", "method": {"name": "r²SCAN+rVV10 by independent particles, moved to HSE06's gap, without excitons, local fields, phonons or spin–orbit coupling", "program": "dft", "known_error": "In our tests on three crystals of molecules or rare-gas atoms the refractive index was 6 to 9% too high, partly because their relaxed cells are denser than the measured ones."}, "notes": ["The onsets rest on HSE06's gap, which is too narrow in such crystals, and leave out excitons, which lower a real edge and so take back much of that error, or reverse it. In our two tests, that gap lay 0.3 and 0.4 eV above the measured edge of absorption.", "Coordinates of k are in the reciprocal axes of the conventional cell.", "The remaining notes are on the crystal's structure and ground state.", "In a crystal of molecules, the gap in r²SCAN+rVV10 was typically 35 to 45% narrower than by G₀W₀ in our tests."], "caution": "Some of these results are doubtful; see the notes after them.", "values": {"refractive_index_at_long_wavelengths": 1.81, "electronic_permittivity": 3.29, "refractive_index_at_589_nm": 1.87, "refractive_index_at_589_nm_by_polarisation": {"at 24° from a": 1.77, "along b": 1.88, "at 24° from c": 1.94}, "birefringence_at_long_wavelengths": 0.154, "birefringence_at_589_nm": 0.164, "abbe_number": 20, "onset_of_direct_absorption_at_1_per_μm_eV": 3.63, "onset_above_band_gap_eV": 0.01, "onset_of_direct_absorption_at_10_per_μm_eV": 3.94, "direct_absorption_at_589_nm_per_μm": 0, "efficiency_of_an_ideal_solar_cell_0.5_μm_thick_by_direct_absorption_percent": 0.6}, "structure": {"cell": {"a": 5.136, "b": 11.886, "c": 7.007, "beta": 89.96}, "sites": [["Pd", "2a", 0, 0, 0], ["C", "4e", 0.3754, 0.1321, 0.6025], ["C", "4e", 0.4278, 0.5902, 0.7709], ["N", "4e", 0.2695, 0.5552, 0.6715], ["H", "4e", 0.2803, 0.2061, 0.6638], ["H", "4e", 0.2289, 0.067, 0.579], ["H", "4e", 0.4654, 0.1548, 0.4664], ["Br", "4e", 0.1107, 0.6486, 0.2732]], "relaxed_in": "r²SCAN+rVV10", "starting_structure": "a measured one from the Crystallography Open Database"}, "ground_state": {"method": "r²SCAN+rVV10", "program": "dft", "energy_above_hull_meV_per_atom": 275, "magnetic_order": "none"}, "notes_on_the_results": {"notes": ["Every transition is moved up by 1.22 eV, which makes the least direct gap 3.62 eV, as in HSE06. That is also its band gap.", "The transition across r²SCAN+rVV10's least direct gap, at a point near k = (0.15, 0, 0.3), is weak: its Kane energy 2|p|²/m is 0.03 eV, as a mean over polarisations. The first transition at that point whose mean Kane energy is 1 eV or more lies 1.50 eV higher.", "Some polarisation reaches 1 per μm at 3.62 eV, but from 4.07 to 4.29 eV none does, and only at 4.41 eV do they all. The first polarisation lies at 15° from c and the last at 17° from a, 88° apart. In between, the strongest absorption falls back to 0.00 per μm, at 4.19 eV.", "Up to 11 eV, the mean ε₂, smoothed by 0.1 eV, has 7 peaks, of which the lowest in energy and the most prominent are 0.55 at 4.0 eV, 10 at 5.2 eV, 6.0 at 8.1 eV and 4.3 at 10.2 eV.", "Spin–orbit coupling, which is left out, narrows the band gap by 0.07 eV, and may move the onsets by as much.", "A weaker band lies below the main absorption, and the onset at 1 per μm may be either's."]}, "run_times": {"this_property": ["HSE06 single point with band energies (30 atoms, 24 k-points, bands at 6 k-points): 39 s on 32 vCPUs (Intel Xeon).", "r²SCAN+rVV10 single point with independent-particle optics (30 atoms, 40 k-points, 20-point k-mesh for the optics, 165 bands, k·p interpolation between the k-points): 22 s on 16 vCPUs (AMD EPYC).", "r²SCAN+rVV10 single point with independent-particle optics (30 atoms, 40 k-points, 1 k-point for the optics, 53 empty bands): 13 s on 16 vCPUs (AMD EPYC).", "Together these used 30 vCPU-minutes."]}}